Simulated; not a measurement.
{"formula": "Sc3Se3S", "space_group": "I4_132", "property": "core-level shift in X-ray photoemission", "of": {"line": "S 2p", "reference": "2H-TaS₂, in space group 194"}, "method": {"name": "r²SCAN without spin–orbit coupling, with a core electron lifted to the Fermi level on one atom in a supercell of 28 atoms, and the valence electrons relaxed (ΔSCF). Our own script subtracts the reference crystal's result", "program": "VASP 6.6.1", "known_error": "In our tests on 43 lines of metals it missed the measured shifts by 0.3 eV on average, and Pd's and Pt's in intermetallics were about 0.6 too high."}, "notes": ["A positive shift is a higher binding energy than the reference's. The initial-state part is from the level's depth in the ground state, and the screening part is positive where the hole is screened less well than in the reference. Satellites, vibrations and surfaces are left out.", "The level's depth is from the crystal's own cell, and the screening part from two runs of the supercell with the same settings, with the hole and without. There the hole's atom is a species of its own, and the others may have softer PAW files.", "The reference was calculated at its measured structure."], "structure": {"cell": {"a": 10.724}, "sites": [["Sc", "24g", 0.125, 0.1259, 0.3759], ["Se", "24h", 0.125, 0.3744, 0.8756], ["S", "8a", 0.125, 0.125, 0.125]], "relaxed_in": "r²SCAN", "starting_structure": "a calculated one from the Alexandria database"}, "values": {"binding_energy_from_the_fermi_level_eV": 162.88, "binding_energy_shift_eV": 2.07, "initial_state_part_eV": 1.8, "screening_part_eV": 0.28, "counted_from": "the Fermi level", "reference_counted_from": "the Fermi level"}, "ground_state": {"method": "r²SCAN", "program": "our DFT code", "energy_above_hull_meV_per_atom": 28, "magnetic_order": "none"}, "notes_on_the_results": {"notes": ["The remaining notes are on the crystal's structure and ground state.", "The ground state's Fermi level lies about 0.9 eV above a gap of about 0.8 eV, with 4 electrons between them for every 28 atoms."]}, "run_times": {"this_property": ["VASP, r²SCAN ground state with its core levels, 2 runs: 26 s (6 atoms, 900 k-points) and 5.3 min (28 atoms, 6×6×6 k-mesh) on 16 vCPUs (Intel Xeon).", "VASP, r²SCAN ΔSCF core-level binding energy from a ground state and a core-hole run, 2 runs: 3.5 min (28 atoms, 32 k-points) and 13 min (54 atoms, 48 k-points) on 16 vCPUs (Intel Xeon).", "Together these used 6.0 vCPU-hours.", "Its runs, timed or not, include those on its reference."]}}